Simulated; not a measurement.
{"formula": "K2NpSbTe4", "space_group": "P2/m", "property": "altermagnetism and spin splitting", "method": {"name": "r²SCAN+rVV10", "program": "dft", "known_error": "Its classing of a given order agreed with a second analysis for all 137 antiferromagnets in our tests, so it is as sure as the calculated order and structure."}, "notes": ["These values belong to the calculated collinear order, which may well not be the real one, and another order would have others.", "The values leave out spin–orbit coupling.", "The remaining notes are on the crystal's structure and ground state.", "A partly filled 5f shell has several states in r²SCAN, and a calculation can end in one that is up to 0.1 eV per atom above the lowest, with another gap and another ranking of the magnetic orders.", "The moments on neptunium are the spins alone, without the orbital moment, which opposes the spin and is usually as large or larger. The real moments on neptunium, and their order, may be quite different, or they may vanish.", "The ground state's two gaps alone don't show whether spin–orbit coupling has inverted the bands.", "With moments on an open 5f shell, the gap in r²SCAN+rVV10 was typically one to two thirds of HSE06's in our tests, both without spin–orbit coupling, which may narrow them.", "With spin–orbit coupling a gap in r²SCAN+rVV10 is usually too narrow, unless the bands are inverted, so it needn't be nearer the real one than the gap without.", "r²SCAN+rVV10 can choose the wrong magnetic order, or give one to a crystal that really has none."], "caution": "The crystal's structure or ground state is in some doubt; see the notes after the results.", "values": {"is_altermagnet": false, "largest_spin_moment_within_a_sphere_μB": 3.84}, "structure": {"cell": {"a": 7.863, "b": 4.516, "c": 8.521, "beta": 107.72}, "sites": [["K", "1a", 0, 0, 0], ["K", "1e", 0.5, 0.5, 0], ["Np", "1f", 0, 0.5, 0.5], ["Sb", "1g", 0.5, 0, 0.5], ["Te", "2m", 0.2439, 0, 0.7153], ["Te", "2n", 0.2681, 0.5, 0.2889]], "relaxed_in": "r²SCAN+rVV10", "starting_structure": "a calculated one from the Alexandria database"}, "ground_state": {"method": "r²SCAN+rVV10", "program": "dft", "energy_above_hull_meV_per_atom": 10, "magnetic_order": "antiferromagnetic", "kind_of_order_is_decided_in_this_method": false}, "notes_on_the_results": {"notes": ["In the calculated order, spins are parallel out to 4.52 Å, and opposed in all of the Np–Np pairs at 7.86 Å and in none at 8.52 Å. The real crystal's pattern can be another.", "It isn't an altermagnet, since a translation takes one spin's atoms to the other's, which makes the two spins' bands the same at every k-point. None of the orders that were searched is one.", "The remaining notes are on the crystal's structure and ground state.", "Its orders lie further apart than couplings of spins could put them, mostly by their fillings of the 5f orbitals, so the order is in doubt."]}}